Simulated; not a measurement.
{"formula": "CdP2O6", "space_group": "C2/c", "property": "effective masses", "method": {"name": "r²SCAN without spin–orbit coupling or phonons, as the bare bands' conductivity masses, averaged over each edge's carriers at 300 K", "program": "The DFT code and BoltzTraP2 26.3.1", "known_error": "We have no test on bands as narrow as its holes', whose masses depend strongly on the functional, and whose real carriers often hop as small polarons, while in our tests the electrons' masses of 12 semiconductors were 8% off HSE06's."}, "notes": ["A carrier's mass is the harmonic mean over directions.", "The distance to the next band is the least at one k-point, among the states within 0.1 eV of the edge.", "The remaining notes are on the crystal's structure and ground state.", "A real form can lie above another if it is made at high pressure or temperature. DFT can also misrank two forms, as r²SCAN puts rutile above anatase, and hcp Co above bcc.", "The gap in r²SCAN is typically 20 to 30% too narrow, by our tests."], "values": {"electron_mass_mₑ": 0.52, "electron_masses_by_direction_mₑ": {"at 9° from a": 0.51, "across that direction": 0.52}, "electron_density_of_states_mass_mₑ": 0.51, "effective_density_of_conduction_states_at_300_K_per_cm3": 9.1e+18, "conduction_bottom_at": "Γ", "distance_to_the_next_conduction_band_eV": 1.5, "hole_mass_mₑ": 3.3, "hole_masses_by_direction_mₑ": {"along c": 2.2, "along b": 2.5, "normal to the bc plane": 16}, "hole_density_of_states_mass_mₑ": 3.5, "effective_density_of_valence_states_at_300_K_per_cm3": 1.7e+20, "valence_top_at": "Γ", "distance_to_the_next_valence_band_eV": 0.1}, "structure": {"cell": {"a": 12.498, "b": 8.648, "c": 10.473, "beta": 119.87}, "sites": [["Cd", "4c", 0.25, 0.25, 0], ["Cd", "4e", 0, 0.5356, 0.25], ["P", "8f", 0.0074, 0.2304, 0.4778], ["P", "8f", 0.1892, 0, 0.6899], ["O", "8f", 0.0415, 0.2584, 0.9184], ["O", "8f", 0.0489, 0.3633, 0.4257], ["O", "8f", 0.0931, 0.1361, 0.163], ["O", "8f", 0.1175, 0.1077, 0.5483], ["O", "8f", 0.2064, 0.4308, 0.8239], ["O", "8f", 0.219, 0.079, 0.8277]], "relaxed_in": "r²SCAN", "starting_structure": "a measured one from the Crystallography Open Database"}, "ground_state": {"method": "r²SCAN", "program": "dft", "energy_above_hull_meV_per_atom": 7, "magnetic_order": "none"}, "notes_on_the_results": {"notes": ["The remaining notes are on the crystal's structure and ground state.", "The crystal lies 7 meV per atom above another structure of this formula, one from the Materials Project in space group Pbca."]}, "run_times": {"this_property": ["r²SCAN single point with band energies, 5 runs (36 atoms, 18 k-points): from 14 s (bands at 37 k-points) to 54 s (bands at 320 k-points) on 16 vCPUs (AMD EPYC), summing to 3.0 min.", "BoltzTraP2, band interpolation and Boltzmann transport (36 atoms, 10 bands, 409 irreducible k-points): 7 s on 4 vCPUs (AMD EPYC).", "Together these used 49 vCPU-minutes."]}}